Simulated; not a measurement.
{"material": "amorphous Si₇₉H₂₁ at 2.191 g/cm³", "nominal_atomic_percent": {"H": 21.0, "Si": 79.0}, "how_its_cells_were_made": "Learned potentials (NEPs) cooled 6 melts of about 114 atoms (starting temperature 2100 to 2200 K) at 4.5 to 78 K/ps, at the stated density. Of several coolings of each, the amorphous one of lowest energy was annealed by the learned potential PET-MAD. The amorphous ones were 6 from NEP89. VASP, in r²SCAN+rVV10 without spin, then relaxed each glass's atoms at 0 K. Springs hindered gas molecules from forming while it was hot. The density is an input. So fast a quench leaves far more dangling bonds than a real film has, and the composition may really crystallise or unmix.", "cells": 6, "density": {"method": "It's an input.", "g_per_cm3": 2.19}, "pressure": {"method": "The static pressure at that density, in r²SCAN+rVV10 by our DFT code.", "known_error": "It was within 1.5 GPa of VASP's in 19 films. It depends on the quench, and isn't a prediction of a deposited film's stress.", "gpa": 2.8}, "thermal_conductivity": {"method": "Calculated by the harmonic theory of Allen and Feldman, in r²SCAN+rVV10 without spin, by our plane-wave PAW DFT code. That relaxed each cell's atoms again at its volume, to 0.003 eV/Å, and found its force constants by perturbation theory, at 500 eV and the k-point (¼, ¼, ¼). They were interpolated to 4×4×4 wavevectors, with the long-ranged forces of the Born charges. Those forces are left out in cells 1, 2, 5 and 6, where the filled and empty levels at that k-point, which may be a defect's, lie within 0.5 eV, and the levels there are smeared by 0.05 eV. A mode's diffusivity sums its couplings to the others by the heat flux, and we gave that sum's delta function a Gaussian's standard deviation of 1.1 to 1.2 meV, which is four spacings of the lower half of the modes. The modes have Bose–Einstein statistics, and the structure is frozen at every temperature. Anharmonicity, the long free paths of sound waves, any electrons' heat and a film's interfaces are left out.", "known_error": "It failed its check, and can read far too low. For 17 films of silicon nitride, silicon and carbon at room temperature, it gave a median 0.7 of the measured value, and 0.4 to 1.0 for eight in ten. It told them apart no better than one constant does. Hydrogenated silicon came out at a third of the measured value, and a bulk diamond-like carbon at under a tenth. Three carbon films read 0.8 to 1.5 at room temperature, and 0.4 to 0.9 at 100 K.", "numerical_tests": "In tests on ten networks' cells, more k-points moved the value at 300 K by 1% or less, and the Born charges' forces by up to 3%. Twice the atoms raised silicon's by 11%. VASP's force constants, with our own sum, agreed within about 1% in one cell.", "cautions": ["Some of these results are doubtful; see the notes after them."], "at_300_k_w_per_m_k": 0.623, "its_standard_error_over_the_cells": 0.009, "by_cell_at_300_k_w_per_m_k": {"1": 0.638, "2": 0.598, "3": 0.626, "4": 0.601, "5": 0.658, "6": 0.617}, "thermal_diffusivity_at_300_k_mm2_per_s": 0.36, "by_temperature_w_per_m_k": {"100 K": 0.382, "150 K": 0.492, "200 K": 0.557, "250 K": 0.598, "300 K": 0.623, "400 K": 0.652, "500 K": 0.667, "600 K": 0.676}, "notes_on_the_results": {"cautions": ["In every cell, halving or doubling the Gaussian changes the value at 100 K by 11 to 13%."]}}, "minimum_thermal_conductivity": {"method": "Cahill and Pohl's formula, for comparison, with the speeds of sound from Voigt's averages of VASP's r²SCAN+rVV10 elastic constants. For those a learned potential proposed how the ions follow a strain.", "known_error": "For 17 films, the value at 300 K was a median 0.75 of the measured one, and 0.55 to 1.5 for eight in ten. It told them apart no better than one constant does.", "longitudinal_and_transverse_speeds_km_per_s": [7.35, 4.14], "at_300_k_w_per_m_k": 1.1, "at_high_temperature_w_per_m_k": 1.3}, "thermodynamics": {"method": "Our harmonic sums over the same r²SCAN+rVV10 modes of our DFT code, at constant volume.", "known_error": "They weren't checked against measurements. They leave out anharmonicity, expansion, the glass transition and the configurational entropy.", "heat_capacity_j_per_g_k": {"100 K": 0.307, "150 K": 0.478, "200 K": 0.616, "250 K": 0.717, "300 K": 0.79, "400 K": 0.882, "500 K": 0.936, "600 K": 0.971}, "vibrational_entropy_at_300_k_j_per_k_and_mole_of_atoms": 17.6, "zero_point_energy_mev_per_atom": 90.5}, "vibrations": {"method": "Our sums over the same harmonic r²SCAN+rVV10 modes and Allen–Feldman diffusivities of our DFT code, with the cells pooled. A participation ratio is 1 where all atoms share a mode's energy equally.", "known_error": "They weren't checked against measurements. In four cells of various glasses, VASP's wavenumbers agreed within about 5 cm⁻¹ (root mean square). So small a cell describes the lowest band poorly, and overstates a localised mode's participation ratio.", "columns": ["per cent of the modes", "their mean diffusivity in mm²/s", "per cent of the conductivity at 300 K", "their mean participation ratio at Γ", "per cent of the infrared intensity at Γ, by the Born charges of cells 3 and 4"], "by_wavenumber_per_cm": {"0 to 100": [5.0, 1.106, 21.3, 0.42, 0.2], "100 to 200": [23.2, 0.511, 44.5, 0.46, 2.2], "200 to 300": [8.8, 0.447, 13.6, 0.36, 1.5], "300 to 400": [12.4, 0.281, 10.8, 0.38, 1.9], "400 to 500": [21.4, 0.133, 7.7, 0.34, 4.0], "500 to 600": [12.4, 0.053, 1.5, 0.16, 14.9], "600 to 700": [7.1, 0.037, 0.5, 0.05, 36.7], "700 to 800": [1.9, 0.016, 0.0, 0.03, 9.2], "800 to 900": [0.6, 0.0, 0.0, 0.02, 1.9], "900 to 1000": [0.4, 0.003, 0.0, 0.02, 1.0], "1900 to 2000": [0.1, 0.0, 0.0, 0.01, 1.2], "2000 to 2100": [0.9, 0.0, 0.0, 0.01, 3.5], "2100 to 2200": [4.9, 0.004, 0.0, 0.02, 19.5], "2200 to 2300": [1.0, 0.001, 0.0, 0.01, 2.2]}}, "run_times": ["r²SCAN+rVV10 relaxation, perturbation theory and Allen–Feldman sums in our DFT code, 4 runs (114 to 115 atoms): 1,056 to 1,631 s each on 16 vCPUs (AMD EPYC).", "r²SCAN+rVV10 relaxation, perturbation theory with a field and Allen–Feldman sums in our DFT code, 2 runs (114 atoms): 1,532 to 1,802 s each on 16 vCPUs (AMD EPYC)."]}